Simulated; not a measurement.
{"material": "amorphous Mg₀.₅P₀.₅O₁.₀₇N₀.₄₆ on GaN", "family": "amorphous insulators on GaN and silicon carbide", "design": {"channel": "GaN", "host": "P", "guest": "Mg", "share": 0.5, "nitrogen": 0.3}, "what": "one periodic stack of amorphous Mg₀.₅P₀.₅O₁.₀₇N₀.₄₆ and GaN(0001), with two interfaces", "formula": "Ga120Mg26H18N146O61P26", "method": "Quenched from the melt with the learned potential PET-MAD, and partly relaxed in r²SCAN with the channel's inner planes held. The barriers use this stack's line-up, HSE06 edges for the channel, and dielectric-dependent PBE0 edges for the vibrating glass. The channel is two mirrored halves, whose backs are capped with hydrogen and face each other across a gap.", "check_against_measurements": {"summary": "Barriers for holes were compared with 18 photoemission values from three groups, mostly of simple oxides on GaN. A change of insulator within one group's values was 0.63 eV off, against 1.03 eV for predicting no change, but among the metal oxides alone it was hardly better than predicting no change. Barriers for electrons failed the same check (1.6 eV off, no better than no change), and oxynitrides, the interface's own dipole and the other properties are unchecked.", "properties": {"barrier for holes": {"bar": "missed, with an error in a change of 0.63 eV, where 0.5 was allowed and predicting no change gives 1.03", "least_change_taken_as_resolved": "0.65 eV"}}, "failed": {"barrier for electrons": "an error in a change of 1.63 eV, against a bar of 0.50 and 1.60 for predicting no change"}}, "known_limit": "Against 12 measured cases on GaN and SiC, ten of this method's conduction edges were within about 0.8 eV, as often high as low. MgO's was about 3 eV too low, and that of an oxide of Al and Ti 1.5 eV too high. So a change in the barrier for electrons between insulators was no better than predicting none.", "caveats": ["By our own rule, a cell is partly crystallised if its cations' strongest Bragg peak is over half a perfect crystal's. Glassy ones have 0.15 to 0.4 of it, and some lie between.", "The hybrid's gaps of these glasses can miss those of real films by about 2 eV either way. Silica's is 9.9 eV against a measured 8.9 (Afanas'ev and Stesmans, 2000), and MgO's barriers on GaN are 2.3 eV for holes and 0.1 for electrons, against a measured 1.2 and 2.8 (Supardan and colleagues, 2019)."], "why_null": "On GaN, this method put the conduction edge about 3 eV too low for MgO, and 1.5 eV too high for an oxide of Al and Ti, so it gives no barrier for electrons for insulators like those.", "against_photoemission": "This very pair wasn't compared. In the check's MgO on GaN, the insulator's conduction edge over the channel's valence edge is 2.91 eV below one group's measured value, and the barrier for holes is 1.12 eV above one group's measured value. Nitrogen moves the valence edge, and this design may miss by another amount.", "quench_ps": 14.1, "partly_crystallised": false, "strongest_bragg_peak_of_the_cations": 0.197, "barriers_ev": {"electrons": null, "holes": 1.105}, "r2scan_gap_at_one_k_point_ev": 0.038, "largest_force_left_ev_angstrom": 0.22, "structure_from_learned_potential": {"lattice_angstrom": [[9.567, 5.524, 0.0], [-9.567, 5.524, 0.0], [0.0, 0.0, 47.643]], "sites_fractional": [["Ga", 0.992, 0.4938, 0.5857], ["Ga", 0.174, 0.8356, 0.5899], ["Ga", 0.9929, 0.9962, 0.5893], ["Ga", 0.1613, 0.3246, 0.5885], ["Ga", 0.3253, 0.6609, 0.5899], ["Ga", 0.3403, 0.1671, 0.5857], ["Ga", 0.5044, 0.5054, 0.5895], ["Ga", 0.6695, 0.8507, 0.5925], ["Ga", 0.5272, 0.004, 0.5917], ["Ga", 0.6651, 0.3381, 0.5873], ["Ga", 0.8358, 0.6688, 0.5863], ["Ga", 0.8169, 0.1508, 0.5881], ["N", 0.1602, 0.6644, 0.5757], ["N", 0.3461, 0.0007, 0.5782], ["N", 0.1683, 0.1591, 0.5763], ["N", 0.3318, 0.496, 0.5767], ["N", 0.4914, 0.8241, 0.5759], ["N", 0.4968, 0.3374, 0.5741], ["N", 0.6703, 0.6756, 0.5769], ["N", 0.8382, 0.9994, 0.5726], ["N", 0.6655, 0.1771, 0.5735], ["N", 0.8305, 0.5012, 0.5736], ["N", 0.0074, 0.835, 0.5762], ["N", 0.9919, 0.3258, 0.5756], ["Ga", 0.1668, 0.6671, 0.5343], ["Ga", 0.3361, 0.9993, 0.5351], ["Ga", 0.1658, 0.1652, 0.5344], ["Ga", 0.3337, 0.5001, 0.5351], ["Ga", 0.4997, 0.8323, 0.5353], ["Ga", 0.5002, 0.3346, 0.5334], ["Ga", 0.6669, 0.6694, 0.5352], ["Ga", 0.8332, 0.9992, 0.5334], ["Ga", 0.6664, 0.1674, 0.5337], ["Ga", 0.8326, 0.4997, 0.5331], ["Ga", 0.0016, 0.8345, 0.5346], ["Ga", 0.9981, 0.331, 0.5344], ["N", 0.0, 0.5, 0.521], ["N", 0.1667, 0.8333, 0.521], ["N", 0.0, 0.0, 0.521], ["N", 0.1667, 0.3333, 0.521], ["N", 0.3333, 0.6667, 0.521], ["N", 0.3333, 0.1667, 0.521], ["N", 0.5, 0.5, 0.521], ["N", 0.6667, 0.8333, 0.521], ["N", 0.5, 0.0, 0.521], ["N", 0.6667, 0.3333, 0.521], ["N", 0.8333, 0.6667, 0.521], ["N", 0.8333, 0.1667, 0.521], ["Ga", 0.0, 0.5, 0.4799], ["Ga", 0.1667, 0.8333, 0.4799], ["Ga", 0.0, 0.0, 0.4799], ["Ga", 0.1667, 0.3333, 0.4799], ["Ga", 0.3333, 0.6667, 0.4799], ["Ga", 0.3333, 0.1667, 0.4799], ["Ga", 0.5, 0.5, 0.4799], ["Ga", 0.6667, 0.8333, 0.4799], ["Ga", 0.5, 0.0, 0.4799], ["Ga", 0.6667, 0.3333, 0.4799], ["Ga", 0.8333, 0.6667, 0.4799], ["Ga", 0.8333, 0.1667, 0.4799], ["N", 0.1667, 0.6667, 0.4665], ["N", 0.3333, 1.0, 0.4665], ["N", 0.1667, 0.1667, 0.4665], ["N", 0.3333, 0.5, 0.4665], ["N", 0.5, 0.8333, 0.4665], ["N", 0.5, 0.3333, 0.4665], ["N", 0.6667, 0.6667, 0.4665], ["N", 0.8333, 1.0, 0.4665], ["N", 0.6667, 0.1667, 0.4665], ["N", 0.8333, 0.5, 0.4665], ["N", 0.0, 0.8333, 0.4665], ["N", 1.0, 0.3333, 0.4665], ["Ga", 0.1667, 0.6667, 0.4254], ["Ga", 0.3333, 1.0, 0.4254], ["Ga", 0.1667, 0.1667, 0.4254], ["Ga", 0.3333, 0.5, 0.4254], ["Ga", 0.5, 0.8333, 0.4254], ["Ga", 0.5, 0.3333, 0.4254], ["Ga", 0.6667, 0.6667, 0.4254], ["Ga", 0.8333, 1.0, 0.4254], ["Ga", 0.6667, 0.1667, 0.4254], ["Ga", 0.8333, 0.5, 0.4254], ["Ga", 0.0, 0.8333, 0.4254], ["Ga", 1.0, 0.3333, 0.4254], ["N", 0.0, 0.5, 0.4119], ["N", 0.1667, 0.8333, 0.4119], ["N", 0.0, 0.0, 0.4119], ["N", 0.1667, 0.3333, 0.4119], ["N", 0.3333, 0.6667, 0.4119], ["N", 0.3333, 0.1667, 0.4119], ["N", 0.5, 0.5, 0.4119], ["N", 0.6667, 0.8333, 0.4119], ["N", 0.5, 0.0, 0.4119], ["N", 0.6667, 0.3333, 0.4119], ["N", 0.8333, 0.6667, 0.4119], ["N", 0.8333, 0.1667, 0.4119], ["Ga", 0.0, 0.5, 0.3709], ["Ga", 0.1667, 0.8333, 0.3709], ["Ga", 0.0, 0.0, 0.3709], ["Ga", 0.1667, 0.3333, 0.3709], ["Ga", 0.3333, 0.6667, 0.3709], ["Ga", 0.3333, 0.1667, 0.3709], ["Ga", 0.5, 0.5, 0.3709], ["Ga", 0.6667, 0.8333, 0.3709], ["Ga", 0.5, 0.0, 0.3709], ["Ga", 0.6667, 0.3333, 0.3709], ["Ga", 0.8333, 0.6667, 0.3709], ["Ga", 0.8333, 0.1667, 0.3709], ["N", 0.1667, 0.6667, 0.3574], ["N", 0.3333, 1.0, 0.3574], ["N", 0.1667, 0.1667, 0.3574], ["N", 0.3333, 0.5, 0.3574], ["N", 0.5, 0.8333, 0.3574], ["N", 0.5, 0.3333, 0.3574], ["N", 0.6667, 0.6667, 0.3574], ["N", 0.8333, 1.0, 0.3574], ["N", 0.6667, 0.1667, 0.3574], ["N", 0.8333, 0.5, 0.3574], ["N", 0.0, 0.8333, 0.3574], ["N", 1.0, 0.3333, 0.3574], ["H", 0.3333, 1.0, 0.336], ["H", 0.1667, 0.1667, 0.336], ["H", 0.3333, 0.5, 0.336], ["H", 0.5, 0.8333, 0.336], ["H", 0.6667, 0.6667, 0.336], ["H", 0.6667, 0.1667, 0.336], ["H", 0.8333, 0.5, 0.336], ["H", 0.0, 0.8333, 0.336], ["H", 1.0, 0.3333, 0.336], ["Ga", 0.0067, 0.5047, 0.9996], ["Ga", 0.181, 0.8313, 0.0027], ["Ga", 0.0029, 0.9909, 0.998], ["Ga", 0.1684, 0.3346, 0.0024], ["Ga", 0.3329, 0.6719, 0.997], ["Ga", 0.3383, 0.1673, 0.0019], ["Ga", 0.5007, 0.4994, 0.0029], ["Ga", 0.6682, 0.8315, 0.0008], ["Ga", 0.4785, 0.9805, 0.9997], ["Ga", 0.6668, 0.3305, 1.0], ["Ga", 0.8362, 0.6652, 0.996], ["Ga", 0.8396, 0.1655, 0.9982], ["N", 0.1687, 0.6611, 0.0158], ["N", 0.3337, 0.0046, 0.0165], ["N", 0.1679, 0.1647, 0.0123], ["N", 0.335, 0.5037, 0.0139], ["N", 0.5017, 0.8292, 0.0136], ["N", 0.5033, 0.3339, 0.0146], ["N", 0.6698, 0.6658, 0.0131], ["N", 0.8363, 0.9971, 0.0129], ["N", 0.6608, 0.1563, 0.01], ["N", 0.8333, 0.4971, 0.0118], ["N", 0.0059, 0.8258, 0.0128], ["N", 0.0004, 0.3335, 0.0139], ["Ga", 0.1672, 0.6654, 0.0553], ["Ga", 0.3335, 0.0003, 0.0561], ["Ga", 0.1662, 0.1655, 0.0541], ["Ga", 0.3334, 0.5019, 0.0546], ["Ga", 0.4994, 0.832, 0.0543], ["Ga", 0.5006, 0.3332, 0.0552], ["Ga", 0.6683, 0.6672, 0.0542], ["Ga", 0.834, 0.0, 0.0538], ["Ga", 0.6659, 0.1646, 0.0531], ["Ga", 0.8341, 0.5008, 0.0534], ["Ga", 0.0004, 0.8318, 0.0537], ["Ga", 0.9997, 0.3339, 0.0544], ["N", 0.0, 0.5, 0.0679], ["N", 0.1667, 0.8333, 0.0679], ["N", 0.0, 0.0, 0.0679], ["N", 0.1667, 0.3333, 0.0679], ["N", 0.3333, 0.6667, 0.0679], ["N", 0.3333, 0.1667, 0.0679], ["N", 0.5, 0.5, 0.0679], ["N", 0.6667, 0.8333, 0.0679], ["N", 0.5, 0.0, 0.0679], ["N", 0.6667, 0.3333, 0.0679], ["N", 0.8333, 0.6667, 0.0679], ["N", 0.8333, 0.1667, 0.0679], ["Ga", 0.0, 0.5, 0.109], ["Ga", 0.1667, 0.8333, 0.109], ["Ga", 0.0, 0.0, 0.109], ["Ga", 0.1667, 0.3333, 0.109], ["Ga", 0.3333, 0.6667, 0.109], ["Ga", 0.3333, 0.1667, 0.109], ["Ga", 0.5, 0.5, 0.109], ["Ga", 0.6667, 0.8333, 0.109], ["Ga", 0.5, 0.0, 0.109], ["Ga", 0.6667, 0.3333, 0.109], ["Ga", 0.8333, 0.6667, 0.109], ["Ga", 0.8333, 0.1667, 0.109], ["N", 0.1667, 0.6667, 0.1225], ["N", 0.3333, 1.0, 0.1225], ["N", 0.1667, 0.1667, 0.1225], ["N", 0.3333, 0.5, 0.1225], ["N", 0.5, 0.8333, 0.1225], ["N", 0.5, 0.3333, 0.1225], ["N", 0.6667, 0.6667, 0.1225], ["N", 0.8333, 1.0, 0.1225], ["N", 0.6667, 0.1667, 0.1225], ["N", 0.8333, 0.5, 0.1225], ["N", 0.0, 0.8333, 0.1225], ["N", 1.0, 0.3333, 0.1225], ["Ga", 0.1667, 0.6667, 0.1635], ["Ga", 0.3333, 1.0, 0.1635], ["Ga", 0.1667, 0.1667, 0.1635], ["Ga", 0.3333, 0.5, 0.1635], ["Ga", 0.5, 0.8333, 0.1635], ["Ga", 0.5, 0.3333, 0.1635], ["Ga", 0.6667, 0.6667, 0.1635], ["Ga", 0.8333, 1.0, 0.1635], ["Ga", 0.6667, 0.1667, 0.1635], ["Ga", 0.8333, 0.5, 0.1635], ["Ga", 0.0, 0.8333, 0.1635], ["Ga", 1.0, 0.3333, 0.1635], ["N", 0.0, 0.5, 0.177], ["N", 0.1667, 0.8333, 0.177], ["N", 0.0, 0.0, 0.177], ["N", 0.1667, 0.3333, 0.177], ["N", 0.3333, 0.6667, 0.177], ["N", 0.3333, 0.1667, 0.177], ["N", 0.5, 0.5, 0.177], ["N", 0.6667, 0.8333, 0.177], ["N", 0.5, 0.0, 0.177], ["N", 0.6667, 0.3333, 0.177], ["N", 0.8333, 0.6667, 0.177], ["N", 0.8333, 0.1667, 0.177], ["Ga", 0.0, 0.5, 0.2181], ["Ga", 0.1667, 0.8333, 0.2181], ["Ga", 0.0, 0.0, 0.2181], ["Ga", 0.1667, 0.3333, 0.2181], ["Ga", 0.3333, 0.6667, 0.2181], ["Ga", 0.3333, 0.1667, 0.2181], ["Ga", 0.5, 0.5, 0.2181], ["Ga", 0.6667, 0.8333, 0.2181], ["Ga", 0.5, 0.0, 0.2181], ["Ga", 0.6667, 0.3333, 0.2181], ["Ga", 0.8333, 0.6667, 0.2181], ["Ga", 0.8333, 0.1667, 0.2181], ["N", 0.1667, 0.6667, 0.2315], ["N", 0.3333, 1.0, 0.2315], ["N", 0.1667, 0.1667, 0.2315], ["N", 0.3333, 0.5, 0.2315], ["N", 0.5, 0.8333, 0.2315], ["N", 0.5, 0.3333, 0.2315], ["N", 0.6667, 0.6667, 0.2315], ["N", 0.8333, 1.0, 0.2315], ["N", 0.6667, 0.1667, 0.2315], ["N", 0.8333, 0.5, 0.2315], ["N", 0.0, 0.8333, 0.2315], ["N", 1.0, 0.3333, 0.2315], ["H", 0.3333, 1.0, 0.2529], ["H", 0.1667, 0.1667, 0.2529], ["H", 0.3333, 0.5, 0.2529], ["H", 0.5, 0.8333, 0.2529], ["H", 0.6667, 0.6667, 0.2529], ["H", 0.6667, 0.1667, 0.2529], ["H", 0.8333, 0.5, 0.2529], ["H", 0.0, 0.8333, 0.2529], ["H", 1.0, 0.3333, 0.2529], ["P", 0.9597, 0.9768, 0.7005], ["P", 0.6276, 0.9052, 0.7897], ["O", 0.3134, 0.6009, 0.8773], ["O", 0.9721, 0.8525, 0.6876], ["N", 0.3625, 0.9244, 0.8454], ["O", 0.3326, 0.7635, 0.7565], ["P", 0.457, 0.4468, 0.7331], ["Mg", 0.292, 0.499, 0.6989], ["O", 0.2708, 0.0458, 0.8832], ["Mg", 0.6058, 0.3949, 0.7677], ["N", 0.0894, 0.0608, 0.7217], ["N", 0.1711, 0.6892, 0.8984], ["O", 0.446, 0.5814, 0.6679], ["N", 0.6807, 0.0129, 0.6152], ["O", 0.3455, 0.414, 0.9191], ["O", 0.583, 0.6799, 0.9201], ["O", 0.6362, 0.2308, 0.7523], ["N", 0.0695, 0.5844, 0.7555], ["O", 0.1045, 0.4256, 0.9088], ["O", 0.8718, 0.4903, 0.7186], ["N", 0.3194, 0.9611, 0.6415], ["O", 0.0553, 0.4586, 0.8629], ["O", 0.7385, 0.0552, 0.9168], ["Mg", 0.4393, 0.7518, 0.6511], ["O", 0.2831, 0.6463, 0.6274], ["O", 0.6592, 0.2322, 0.8191], ["Mg", 0.1997, 0.7171, 0.9435], ["N", 0.4672, 0.2067, 0.8509], ["P", 0.2453, 0.0611, 0.801], ["P", 0.6066, 0.3686, 0.6329], ["O", 0.738, 0.9568, 0.8147], ["P", 0.1635, 0.5452, 0.8863], ["O", 0.2313, 0.6233, 0.7121], ["O", 0.1027, 0.1678, 0.8852], ["O", 0.0172, 0.7928, 0.8756], ["O", 0.6178, 0.8526, 0.863], ["N", 0.6286, 0.021, 0.7246], ["Mg", 0.6827, 0.3579, 0.7018], ["O", 0.3178, 0.8371, 0.9754], ["N", 0.4808, 0.8486, 0.9223], ["P", 0.9323, 0.819, 0.9422], ["Mg", 0.7797, 0.27, 0.7848], ["N", 0.1985, 0.9038, 0.6342], ["Mg", 0.8586, 0.0167, 0.9408], ["O", 0.6417, 0.8436, 0.9611], ["O", 0.6409, 0.3365, 0.9603], ["O", 0.3863, 0.1433, 0.965], ["Mg", 0.9971, 0.7005, 0.7026], ["O", 0.416, 0.1516, 0.7974], ["Mg", 0.2283, 0.3113, 0.7681], ["N", 0.5968, 0.4554, 0.7239], ["O", 0.2269, 0.4856, 0.7731], ["Mg", 0.7244, 0.7522, 0.8863], ["O", 0.8587, 0.9152, 0.8559], ["P", 0.5862, 0.0121, 0.9167], ["N", 0.9895, 0.9612, 0.96], ["Mg", 0.0054, 0.2623, 0.8761], ["N", 0.5575, 0.4903, 0.6292], ["P", 0.0437, 0.723, 0.9], ["N", 0.2901, 0.163, 0.6804], ["Mg", 0.146, 0.2321, 0.6611], ["O", 0.7334, 0.0949, 0.6759], ["P", 0.7859, 0.4916, 0.8794], ["O", 0.6909, 0.5509, 0.8895], ["P", 0.5931, 0.0309, 0.69], ["O", 0.1408, 0.3858, 0.6768], ["O", 0.1832, 0.1317, 0.7833], ["O", 0.9312, 0.9549, 0.6257], ["O", 0.8034, 0.1147, 0.8566], ["N", 0.2985, 0.3296, 0.7222], ["Mg", 0.8122, 0.0241, 0.6471], ["O", 0.7308, 0.339, 0.8856], ["P", 0.5439, 0.0664, 0.7491], ["Mg", 0.0286, 0.3666, 0.9458], ["O", 0.8118, 0.478, 0.7715], ["N", 0.8145, 0.6749, 0.9573], ["O", 0.4413, 0.4354, 0.766], ["P", 0.5124, 0.2147, 0.9452], ["P", 0.2557, 0.167, 0.7141], ["O", 0.911, 0.5653, 0.9018], ["Mg", 0.9814, 0.5077, 0.8304], ["O", 0.2139, 0.9245, 0.7858], ["O", 0.4666, 0.5924, 0.7268], ["P", 0.3478, 0.4646, 0.9481], ["N", 0.3792, 0.627, 0.9545], ["Mg", 0.0644, 0.9906, 0.868], ["O", 0.8633, 0.8527, 0.9163], ["Mg", 0.3068, 0.821, 0.8076], ["P", 0.4033, 0.1257, 0.6668], ["P", 0.5797, 0.6148, 0.6514], ["O", 0.3298, 0.1181, 0.7338], ["O", 0.9559, 0.4697, 0.6263], ["O", 0.628, 0.044, 0.7808], ["P", 0.7615, 0.9825, 0.7389], ["O", 0.8369, 0.5311, 0.8497], ["P", 0.5319, 0.2567, 0.8207], ["Mg", 0.1552, 0.9428, 0.7477], ["O", 0.4728, 0.461, 0.9636], ["Mg", 0.6417, 0.5303, 0.9328], ["O", 0.8968, 0.1874, 0.9619], ["O", 0.5372, 0.0411, 0.8896], ["O", 0.9909, 0.6266, 0.6662], ["Mg", 0.6448, 0.1778, 0.861], ["N", 0.667, 0.8506, 0.7621], ["O", 0.6998, 0.6573, 0.6718], ["O", 0.1288, 0.3016, 0.6252], ["Mg", 0.1337, 0.467, 0.643], ["O", 0.9686, 0.0694, 0.6758], ["N", 0.7336, 0.4207, 0.6565], ["P", 0.33, 0.0429, 0.8539], ["O", 0.5575, 0.0982, 0.9412], ["N", 0.8052, 0.8992, 0.7154], ["N", 0.4663, 0.2191, 0.6382], ["Mg", 0.9785, 0.8366, 0.6466], ["Mg", 0.425, 0.6536, 0.7657], ["O", 0.1757, 0.8061, 0.7239], ["O", 0.2049, 0.366, 0.9628], ["O", 0.4822, 0.2693, 0.9191], ["Mg", 0.2942, 0.2301, 0.8983], ["P", 0.5248, 0.7509, 0.939], ["N", 0.1596, 0.6271, 0.809], ["O", 0.4872, 0.886, 0.6798], ["P", 0.2103, 0.6974, 0.7363], ["O", 0.5746, 0.3983, 0.8089], ["N", 0.5246, 0.1355, 0.688], ["N", 0.0613, 0.795, 0.9303], ["P", 0.9125, 0.5613, 0.7481], ["O", 0.8757, 0.6504, 0.6254], ["O", 0.6026, 0.7414, 0.6328], ["O", 0.9198, 0.7031, 0.7424], ["Mg", 0.4058, 0.8157, 0.8752], ["P", 0.7536, 0.9616, 0.849], ["O", 0.0624, 0.5377, 0.9631], ["N", 0.2077, 0.0453, 0.833], ["P", 0.1065, 0.5086, 0.7866], ["Mg", 0.6854, 0.6781, 0.7133], ["O", 0.4872, 0.7923, 0.8007], ["P", 0.8855, 0.5371, 0.6442], ["N", 0.9742, 0.369, 0.796]]}, "structure_after_r2scan": {"lattice_angstrom": [[9.567, 5.524, 0.0], [-9.567, 5.524, 0.0], [0.0, 0.0, 47.643]], "sites_fractional": [["Ga", 0.9888, 0.4942, 0.5863], ["Ga", 0.1702, 0.8354, 0.5903], ["Ga", 0.9885, 0.9958, 0.5894], ["Ga", 0.1592, 0.3248, 0.5888], ["Ga", 0.3219, 0.6604, 0.5903], ["Ga", 0.3366, 0.1667, 0.5855], ["Ga", 0.5012, 0.5051, 0.5895], ["Ga", 0.6654, 0.8504, 0.5929], ["Ga", 0.5243, 0.0042, 0.5921], ["Ga", 0.6613, 0.3377, 0.588], ["Ga", 0.833, 0.6684, 0.5865], ["Ga", 0.8148, 0.1514, 0.5883], ["N", 0.1572, 0.6643, 0.5758], ["N", 0.3424, 0.0001, 0.5781], ["N", 0.1647, 0.1588, 0.5763], ["N", 0.3294, 0.4964, 0.5768], ["N", 0.4885, 0.8242, 0.576], ["N", 0.4942, 0.3371, 0.5742], ["N", 0.6677, 0.6752, 0.577], ["N", 0.8342, 0.9992, 0.5726], ["N", 0.663, 0.1774, 0.5737], ["N", 0.8275, 0.5008, 0.5738], ["N", 0.004, 0.8351, 0.5762], ["N", 0.9901, 0.327, 0.5758], ["Ga", 0.1662, 0.667, 0.5346], ["Ga", 0.3357, 0.999, 0.5353], ["Ga", 0.1653, 0.1652, 0.5346], ["Ga", 0.3334, 0.5002, 0.5353], ["Ga", 0.4992, 0.8322, 0.5355], ["Ga", 0.5001, 0.3346, 0.5336], ["Ga", 0.6668, 0.6695, 0.5354], ["Ga", 0.8328, 0.9992, 0.5335], ["Ga", 0.6661, 0.1676, 0.5339], ["Ga", 0.8323, 0.4997, 0.5335], ["Ga", 0.0012, 0.8344, 0.5348], ["Ga", 0.9977, 0.3312, 0.5347], ["N", 0.0, 0.5, 0.521], ["N", 0.1667, 0.8333, 0.521], ["N", 0.0, 0.0, 0.521], ["N", 0.1667, 0.3333, 0.521], ["N", 0.3333, 0.6667, 0.521], ["N", 0.3333, 0.1667, 0.521], ["N", 0.5, 0.5, 0.521], ["N", 0.6667, 0.8333, 0.521], ["N", 0.5, 0.0, 0.521], ["N", 0.6667, 0.3333, 0.521], ["N", 0.8333, 0.6667, 0.521], ["N", 0.8333, 0.1667, 0.521], ["Ga", 0.0, 0.5, 0.4799], ["Ga", 0.1667, 0.8333, 0.4799], ["Ga", 0.0, 0.0, 0.4799], ["Ga", 0.1667, 0.3333, 0.4799], ["Ga", 0.3333, 0.6667, 0.4799], ["Ga", 0.3333, 0.1667, 0.4799], ["Ga", 0.5, 0.5, 0.4799], ["Ga", 0.6667, 0.8333, 0.4799], ["Ga", 0.5, 0.0, 0.4799], ["Ga", 0.6667, 0.3333, 0.4799], ["Ga", 0.8333, 0.6667, 0.4799], ["Ga", 0.8333, 0.1667, 0.4799], ["N", 0.1667, 0.6667, 0.4665], ["N", 0.3333, 1.0, 0.4665], ["N", 0.1667, 0.1667, 0.4665], ["N", 0.3333, 0.5, 0.4665], ["N", 0.5, 0.8333, 0.4665], ["N", 0.5, 0.3333, 0.4665], ["N", 0.6667, 0.6667, 0.4665], ["N", 0.8333, 1.0, 0.4665], ["N", 0.6667, 0.1667, 0.4665], ["N", 0.8333, 0.5, 0.4665], ["N", 0.0, 0.8333, 0.4665], ["N", 1.0, 0.3333, 0.4665], ["Ga", 0.1667, 0.6667, 0.4254], ["Ga", 0.3333, 1.0, 0.4254], ["Ga", 0.1667, 0.1667, 0.4254], ["Ga", 0.3333, 0.5, 0.4254], ["Ga", 0.5, 0.8333, 0.4254], ["Ga", 0.5, 0.3333, 0.4254], ["Ga", 0.6667, 0.6667, 0.4254], ["Ga", 0.8333, 1.0, 0.4254], ["Ga", 0.6667, 0.1667, 0.4254], ["Ga", 0.8333, 0.5, 0.4254], ["Ga", 0.0, 0.8333, 0.4254], ["Ga", 1.0, 0.3333, 0.4254], ["N", 0.0, 0.5, 0.4119], ["N", 0.1667, 0.8333, 0.4119], ["N", 0.0, 0.0, 0.4119], ["N", 0.1667, 0.3333, 0.4119], ["N", 0.3333, 0.6667, 0.4119], ["N", 0.3333, 0.1667, 0.4119], ["N", 0.5, 0.5, 0.4119], ["N", 0.6667, 0.8333, 0.4119], ["N", 0.5, 0.0, 0.4119], ["N", 0.6667, 0.3333, 0.4119], ["N", 0.8333, 0.6667, 0.4119], ["N", 0.8333, 0.1667, 0.4119], ["Ga", 0.0, 0.5, 0.3709], ["Ga", 0.1667, 0.8333, 0.3709], ["Ga", 0.0, 0.0, 0.3709], ["Ga", 0.1667, 0.3333, 0.3709], ["Ga", 0.3333, 0.6667, 0.3709], ["Ga", 0.3333, 0.1667, 0.3709], ["Ga", 0.5, 0.5, 0.3709], ["Ga", 0.6667, 0.8333, 0.3709], ["Ga", 0.5, 0.0, 0.3709], ["Ga", 0.6667, 0.3333, 0.3709], ["Ga", 0.8333, 0.6667, 0.3709], ["Ga", 0.8333, 0.1667, 0.3709], ["N", 0.1667, 0.6667, 0.3574], ["N", 0.3333, 1.0, 0.3574], ["N", 0.1667, 0.1667, 0.3574], ["N", 0.3333, 0.5, 0.3574], ["N", 0.5, 0.8333, 0.3574], ["N", 0.5, 0.3333, 0.3574], ["N", 0.6667, 0.6667, 0.3574], ["N", 0.8333, 1.0, 0.3574], ["N", 0.6667, 0.1667, 0.3574], ["N", 0.8333, 0.5, 0.3574], ["N", 0.0, 0.8333, 0.3574], ["N", 1.0, 0.3333, 0.3574], ["H", 0.3333, 1.0, 0.336], ["H", 0.1667, 0.1667, 0.336], ["H", 0.3333, 0.5, 0.336], ["H", 0.5, 0.8333, 0.336], ["H", 0.6667, 0.6667, 0.336], ["H", 0.6667, 0.1667, 0.336], ["H", 0.8333, 0.5, 0.336], ["H", 0.0, 0.8333, 0.336], ["H", 1.0, 0.3333, 0.336], ["Ga", 0.0081, 0.5076, 0.9998], ["Ga", 0.1826, 0.8339, 0.0025], ["Ga", 0.0033, 0.9931, 0.9978], ["Ga", 0.1694, 0.3363, 0.0026], ["Ga", 0.3342, 0.6743, 0.9972], ["Ga", 0.3394, 0.1684, 0.0021], ["Ga", 0.501, 0.5008, 0.0031], ["Ga", 0.6683, 0.8342, 0.001], ["Ga", 0.4803, 0.983, 0.9996], ["Ga", 0.6676, 0.3327, 0.9999], ["Ga", 0.8368, 0.668, 0.9963], ["Ga", 0.8414, 0.1667, 0.9973], ["N", 0.1705, 0.6639, 0.0159], ["N", 0.3354, 0.0063, 0.0166], ["N", 0.1687, 0.1662, 0.0122], ["N", 0.3358, 0.5054, 0.014], ["N", 0.5018, 0.8312, 0.0139], ["N", 0.5042, 0.3356, 0.0146], ["N", 0.6705, 0.6679, 0.013], ["N", 0.8376, 0.9991, 0.0127], ["N", 0.6629, 0.1588, 0.0097], ["N", 0.8343, 0.4997, 0.0117], ["N", 0.0071, 0.8283, 0.0125], ["N", 0.0013, 0.3353, 0.0136], ["Ga", 0.1674, 0.6658, 0.0554], ["Ga", 0.3336, 0.0004, 0.0562], ["Ga", 0.1662, 0.1657, 0.0541], ["Ga", 0.3335, 0.5021, 0.0547], ["Ga", 0.4993, 0.8323, 0.0545], ["Ga", 0.5007, 0.3334, 0.0552], ["Ga", 0.6683, 0.6676, 0.0543], ["Ga", 0.8342, 0.0004, 0.0538], ["Ga", 0.6661, 0.1647, 0.0529], ["Ga", 0.8341, 0.501, 0.0535], ["Ga", 0.0007, 0.8321, 0.0536], ["Ga", 0.9996, 0.3339, 0.0543], ["N", 0.0, 0.5, 0.0679], ["N", 0.1667, 0.8333, 0.0679], ["N", 0.0, 0.0, 0.0679], ["N", 0.1667, 0.3333, 0.0679], ["N", 0.3333, 0.6667, 0.0679], ["N", 0.3333, 0.1667, 0.0679], ["N", 0.5, 0.5, 0.0679], ["N", 0.6667, 0.8333, 0.0679], ["N", 0.5, 0.0, 0.0679], ["N", 0.6667, 0.3333, 0.0679], ["N", 0.8333, 0.6667, 0.0679], ["N", 0.8333, 0.1667, 0.0679], ["Ga", 0.0, 0.5, 0.109], ["Ga", 0.1667, 0.8333, 0.109], ["Ga", 0.0, 0.0, 0.109], ["Ga", 0.1667, 0.3333, 0.109], ["Ga", 0.3333, 0.6667, 0.109], ["Ga", 0.3333, 0.1667, 0.109], ["Ga", 0.5, 0.5, 0.109], ["Ga", 0.6667, 0.8333, 0.109], ["Ga", 0.5, 0.0, 0.109], ["Ga", 0.6667, 0.3333, 0.109], ["Ga", 0.8333, 0.6667, 0.109], ["Ga", 0.8333, 0.1667, 0.109], ["N", 0.1667, 0.6667, 0.1225], ["N", 0.3333, 1.0, 0.1225], ["N", 0.1667, 0.1667, 0.1225], ["N", 0.3333, 0.5, 0.1225], ["N", 0.5, 0.8333, 0.1225], ["N", 0.5, 0.3333, 0.1225], ["N", 0.6667, 0.6667, 0.1225], ["N", 0.8333, 1.0, 0.1225], ["N", 0.6667, 0.1667, 0.1225], ["N", 0.8333, 0.5, 0.1225], ["N", 0.0, 0.8333, 0.1225], ["N", 1.0, 0.3333, 0.1225], ["Ga", 0.1667, 0.6667, 0.1635], ["Ga", 0.3333, 1.0, 0.1635], ["Ga", 0.1667, 0.1667, 0.1635], ["Ga", 0.3333, 0.5, 0.1635], ["Ga", 0.5, 0.8333, 0.1635], ["Ga", 0.5, 0.3333, 0.1635], ["Ga", 0.6667, 0.6667, 0.1635], ["Ga", 0.8333, 1.0, 0.1635], ["Ga", 0.6667, 0.1667, 0.1635], ["Ga", 0.8333, 0.5, 0.1635], ["Ga", 0.0, 0.8333, 0.1635], ["Ga", 1.0, 0.3333, 0.1635], ["N", 0.0, 0.5, 0.177], ["N", 0.1667, 0.8333, 0.177], ["N", 0.0, 0.0, 0.177], ["N", 0.1667, 0.3333, 0.177], ["N", 0.3333, 0.6667, 0.177], ["N", 0.3333, 0.1667, 0.177], ["N", 0.5, 0.5, 0.177], ["N", 0.6667, 0.8333, 0.177], ["N", 0.5, 0.0, 0.177], ["N", 0.6667, 0.3333, 0.177], ["N", 0.8333, 0.6667, 0.177], ["N", 0.8333, 0.1667, 0.177], ["Ga", 0.0, 0.5, 0.2181], ["Ga", 0.1667, 0.8333, 0.2181], ["Ga", 0.0, 0.0, 0.2181], ["Ga", 0.1667, 0.3333, 0.2181], ["Ga", 0.3333, 0.6667, 0.2181], ["Ga", 0.3333, 0.1667, 0.2181], ["Ga", 0.5, 0.5, 0.2181], ["Ga", 0.6667, 0.8333, 0.2181], ["Ga", 0.5, 0.0, 0.2181], ["Ga", 0.6667, 0.3333, 0.2181], ["Ga", 0.8333, 0.6667, 0.2181], ["Ga", 0.8333, 0.1667, 0.2181], ["N", 0.1667, 0.6667, 0.2315], ["N", 0.3333, 1.0, 0.2315], ["N", 0.1667, 0.1667, 0.2315], ["N", 0.3333, 0.5, 0.2315], ["N", 0.5, 0.8333, 0.2315], ["N", 0.5, 0.3333, 0.2315], ["N", 0.6667, 0.6667, 0.2315], ["N", 0.8333, 1.0, 0.2315], ["N", 0.6667, 0.1667, 0.2315], ["N", 0.8333, 0.5, 0.2315], ["N", 0.0, 0.8333, 0.2315], ["N", 1.0, 0.3333, 0.2315], ["H", 0.3333, 1.0, 0.2529], ["H", 0.1667, 0.1667, 0.2529], ["H", 0.3333, 0.5, 0.2529], ["H", 0.5, 0.8333, 0.2529], ["H", 0.6667, 0.6667, 0.2529], ["H", 0.6667, 0.1667, 0.2529], ["H", 0.8333, 0.5, 0.2529], ["H", 0.0, 0.8333, 0.2529], ["H", 1.0, 0.3333, 0.2529], ["P", 0.9421, 0.9714, 0.7012], ["P", 0.6171, 0.9106, 0.7906], ["O", 0.3119, 0.6052, 0.8765], ["O", 0.9539, 0.8474, 0.6879], ["N", 0.3476, 0.9314, 0.8472], ["O", 0.3281, 0.7671, 0.7539], ["P", 0.441, 0.445, 0.7342], ["Mg", 0.2741, 0.4903, 0.6996], ["O", 0.2585, 0.0532, 0.8856], ["Mg", 0.6012, 0.4109, 0.769], ["N", 0.0701, 0.0541, 0.7228], ["N", 0.1704, 0.692, 0.8983], ["O", 0.4321, 0.5781, 0.6684], ["N", 0.6791, 0.0142, 0.6152], ["O", 0.3438, 0.4206, 0.9192], ["O", 0.581, 0.683, 0.9207], ["O", 0.6325, 0.2407, 0.7535], ["N", 0.064, 0.5891, 0.7555], ["O", 0.1028, 0.4296, 0.9085], ["O", 0.8611, 0.5124, 0.7205], ["N", 0.3108, 0.9618, 0.6424], ["O", 0.054, 0.4617, 0.8624], ["O", 0.739, 0.059, 0.916], ["Mg", 0.421, 0.7502, 0.6527], ["O", 0.2712, 0.6422, 0.6275], ["O", 0.643, 0.2327, 0.8196], ["Mg", 0.2056, 0.7209, 0.9434], ["N", 0.4563, 0.2101, 0.8524], ["P", 0.2273, 0.0685, 0.8032], ["P", 0.5984, 0.3687, 0.6338], ["O", 0.7265, 0.9532, 0.8154], ["P", 0.1627, 0.5477, 0.886], ["O", 0.2144, 0.6188, 0.7104], ["O", 0.0737, 0.1574, 0.8926], ["O", 0.0175, 0.7943, 0.8757], ["O", 0.6019, 0.855, 0.8629], ["N", 0.6204, 0.0262, 0.7262], ["Mg", 0.6725, 0.3637, 0.703], ["O", 0.3188, 0.8415, 0.9751], ["N", 0.4808, 0.8537, 0.9229], ["P", 0.9321, 0.8209, 0.9419], ["Mg", 0.7704, 0.2787, 0.7863], ["N", 0.1912, 0.9064, 0.6342], ["Mg", 0.8848, 0.0388, 0.9361], ["O", 0.6377, 0.8442, 0.9618], ["O", 0.6408, 0.3427, 0.9601], ["O", 0.3869, 0.1469, 0.965], ["Mg", 0.9861, 0.7025, 0.7025], ["O", 0.3979, 0.1541, 0.7995], ["Mg", 0.2177, 0.3185, 0.7696], ["N", 0.5827, 0.4587, 0.7245], ["O", 0.2205, 0.4958, 0.7745], ["Mg", 0.7147, 0.7506, 0.8875], ["O", 0.8435, 0.9139, 0.8576], ["P", 0.5867, 0.0169, 0.9169], ["N", 0.9896, 0.963, 0.9595], ["Mg", 0.99, 0.2615, 0.8783], ["N", 0.5482, 0.4902, 0.6292], ["P", 0.0417, 0.7232, 0.9001], ["N", 0.2746, 0.1571, 0.6823], ["Mg", 0.1342, 0.225, 0.6617], ["O", 0.7181, 0.0915, 0.6765], ["P", 0.7819, 0.4936, 0.88], ["O", 0.6878, 0.5519, 0.8906], ["P", 0.5804, 0.0315, 0.6915], ["O", 0.1239, 0.3762, 0.6775], ["O", 0.167, 0.1451, 0.7875], ["O", 0.9229, 0.9554, 0.6257], ["O", 0.7923, 0.1164, 0.8564], ["N", 0.2818, 0.3234, 0.7246], ["Mg", 0.8026, 0.0256, 0.648], ["O", 0.7294, 0.3413, 0.886], ["P", 0.5389, 0.0754, 0.7512], ["Mg", 0.033, 0.3737, 0.9461], ["O", 0.807, 0.493, 0.7732], ["N", 0.8141, 0.6775, 0.9572], ["O", 0.432, 0.4424, 0.7672], ["P", 0.5125, 0.2196, 0.9452], ["P", 0.2379, 0.1588, 0.7162], ["O", 0.9101, 0.5667, 0.9016], ["Mg", 0.9765, 0.5156, 0.8313], ["O", 0.1924, 0.9313, 0.7881], ["O", 0.4464, 0.5886, 0.727], ["P", 0.3479, 0.47, 0.9485], ["N", 0.3772, 0.631, 0.9546], ["Mg", 0.0461, 0.9879, 0.8724], ["O", 0.8661, 0.8539, 0.9155], ["Mg", 0.2978, 0.8381, 0.8082], ["P", 0.3925, 0.1271, 0.6684], ["P", 0.5637, 0.6136, 0.6507], ["O", 0.3074, 0.107, 0.7362], ["O", 0.9463, 0.4672, 0.6267], ["O", 0.632, 0.0554, 0.7813], ["P", 0.75, 0.9797, 0.7399], ["O", 0.8289, 0.533, 0.8501], ["P", 0.5173, 0.2591, 0.8216], ["Mg", 0.1254, 0.9248, 0.7491], ["O", 0.4732, 0.4665, 0.9636], ["Mg", 0.6374, 0.5288, 0.9336], ["O", 0.9033, 0.1922, 0.9611], ["O", 0.5328, 0.0435, 0.8899], ["O", 0.9849, 0.6258, 0.6667], ["Mg", 0.6367, 0.1819, 0.8615], ["N", 0.6498, 0.8494, 0.7631], ["O", 0.6869, 0.6621, 0.6706], ["O", 0.1248, 0.2993, 0.6255], ["Mg", 0.1231, 0.4611, 0.6436], ["O", 0.9541, 0.0647, 0.6763], ["N", 0.7263, 0.425, 0.6575], ["P", 0.3154, 0.0522, 0.856], ["O", 0.5615, 0.1062, 0.941], ["N", 0.7855, 0.8943, 0.7156], ["N", 0.4573, 0.2223, 0.6405], ["Mg", 0.9721, 0.8394, 0.6469], ["Mg", 0.4187, 0.6616, 0.766], ["O", 0.1669, 0.8067, 0.7225], ["O", 0.2058, 0.3694, 0.963], ["O", 0.4791, 0.2739, 0.9194], ["Mg", 0.2772, 0.2297, 0.9024], ["P", 0.5241, 0.7553, 0.9396], ["N", 0.1478, 0.6417, 0.8081], ["O", 0.4737, 0.8853, 0.6818], ["P", 0.2037, 0.6997, 0.7345], ["O", 0.5621, 0.4017, 0.8103], ["N", 0.5134, 0.1371, 0.6899], ["N", 0.0592, 0.7946, 0.9305], ["P", 0.9092, 0.5784, 0.7502], ["O", 0.8725, 0.652, 0.6257], ["O", 0.5789, 0.7365, 0.6318], ["O", 0.9323, 0.727, 0.7468], ["Mg", 0.399, 0.821, 0.8765], ["P", 0.7401, 0.9616, 0.8498], ["O", 0.0648, 0.5433, 0.9632], ["N", 0.1919, 0.0513, 0.8358], ["P", 0.0993, 0.5193, 0.7859], ["Mg", 0.6516, 0.6748, 0.7108], ["O", 0.4722, 0.8073, 0.8012], ["P", 0.8789, 0.5377, 0.6447], ["N", 0.9673, 0.3819, 0.7965]]}, "definitions": "The barrier for holes is the channel's valence edge less the insulator's, and that for electrons is the insulator's conduction edge less the channel's. By our own rule, the glass's valence edge passes over one filled level for every 20 anions, which in oxides usually puts it 0.2 to 0.7 eV under the highest, and with nitrogen can put it further. Its conduction edge passes over up to as many empty levels that are spread over fewer than ten atoms.", "run_times": ["r²SCAN and HSE06 on the channel's crystal (4 atoms): 11 s on 16 vCPUs (Intel Xeon).", "melt, quench and vibrations of the glass with PET-MAD, 6 runs (121 atoms): 2,279 to 2,844 s each on 4 vCPUs (AMD EPYC).", "r²SCAN relaxation of the glass in the DFT code, 5 runs (121 atoms): 239 to 877 s each on 16 vCPUs (Intel Xeon).", "levels of the glass in the DFT code, once with HSE06 and twice with dielectric-dependent PBE0, 5 runs (121 atoms): 383 to 745 s each on 16 vCPUs (Intel Xeon).", "r²SCAN relaxation of the glass in the DFT code, with no result: 961 s on 16 vCPUs (Intel Xeon).", "melt and quench of the insulator on the channel with PET-MAD, 10 runs (307 atoms): 834 to 2,052 s each on 16 vCPUs (AMD EPYC, Intel Xeon).", "r²SCAN relaxation of the stack in the DFT code, 10 runs (397 atoms): 475 to 2,145 s each on 16 vCPUs (Intel Xeon)."]}